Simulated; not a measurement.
{"formula": "CrPt2Cu", "space_group": "Pmmm", "property": "altermagnetism and spin splitting", "method": {"name": "r²SCAN", "program": "dft", "known_error": "Its classing of a given order agreed with a second analysis for all 137 antiferromagnets in our tests, so it is as sure as the calculated order and structure."}, "notes": ["The values leave out spin–orbit coupling.", "The remaining notes are on the crystal's structure and ground state.", "r²SCAN puts the magnetic metals Cr, Fe and Co too low in energy beside many of their compounds, so one that has been made can seem unstable, most of all where that element is among its competing phases.", "r²SCAN can give a metal moments that are too large, or that the real one lacks, and can choose the wrong order."], "structure": {"cell": {"a": 2.769, "b": 3.639, "c": 5.514}, "sites": [["Cr", "1a", 0, 0, 0], ["Pt", "2t", 0.5, 0.5, 0.2521], ["Cu", "1c", 0, 0, 0.5]], "relaxed_in": "r²SCAN", "starting_structure": "a calculated one from the Alexandria database"}, "values": {"is_altermagnet": false, "largest_spin_moment_within_a_sphere_μB": 2.93}, "ground_state": {"method": "r²SCAN", "program": "dft", "energy_above_hull_meV_per_atom": 2, "magnetic_order": "antiferromagnetic"}, "notes_on_the_results": {"notes": ["In the calculated order, spins are opposed in all of the Cr–Cr pairs at 2.77 Å and in half at 3.64 Å. The real crystal's pattern can be another.", "It isn't an altermagnet, since a translation takes one spin's atoms to the other's, which makes the two spins' bands the same at every k-point. None of the orders that were searched is one."]}}